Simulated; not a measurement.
{"formula": "AgBr", "space_group": "Fm-3m", "property": "Bader charges", "method": {"name": "r²SCAN, with Bader's analysis of the density", "program": "our DFT code", "known_error": "In our tests on over 100 crystals, our DFT code's and VASP's mean charges of an element differed by 0.01 e in the median, and by about 0.3 e at most, in perchlorates, where our DFT code's match a calculation with all the electrons."}, "notes": ["A Bader charge is not an oxidation state: in a salt it's usually smaller, and in an alloy it also counts how the atoms share the space.", "Our own script averages the atoms' charges, and gives any maximum of the density on a bond between two like atoms of a non-metal or metalloid to those atoms.", "The remaining notes are on the crystal's structure and ground state.", "r²SCAN puts Cu's and Ag's filled d levels too high, so such a compound's gap is typically 1 to 2 eV too narrow, and can close."], "structure": {"cell": {"a": 5.786}, "sites": [["Ag", "4a", 0, 0, 0], ["Br", "4b", 0.5, 0.5, 0.5]], "relaxed_in": "r²SCAN", "starting_structure": "a measured one from the Crystallography Open Database"}, "values": {"mean_charges_e": {"Ag": 0.54, "Br": -0.54}, "mean_basin_volumes_Å3": {"Ag": 20.1, "Br": 28.3}}, "ground_state": {"method": "r²SCAN", "program": "our DFT code", "energy_above_hull_meV_per_atom": 0, "magnetic_order": "none"}, "run_times": {"this_property": ["Our DFT code, r²SCAN single point with Bader charges (2 atoms, 9×9×9 k-mesh): 2 s on 4 vCPUs (AMD EPYC)."]}}